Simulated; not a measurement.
{"formula": "Ca2Ta2O7", "space_group": "Fd-3m", "property": "Bader charges", "method": {"name": "r²SCAN, with Bader's analysis of the density", "program": "our DFT code", "known_error": "In our tests on over 100 crystals, our DFT code's and VASP's mean charges of an element differed by 0.01 e in the median, and by about 0.3 e at most, in perchlorates, where our DFT code's match a calculation with all the electrons."}, "notes": ["Sites are numbered by element in the order of the structure's list, and are given only where an element's atoms differ by 0.05 e or more.", "A Bader charge is not an oxidation state: in a salt it's usually smaller, and in an alloy it also counts how the atoms share the space.", "Our own script averages the atoms' charges, and gives any maximum of the density on a bond between two like atoms of a non-metal or metalloid to those atoms.", "The values leave out spin–orbit coupling.", "The remaining notes are on the crystal's structure and ground state.", "A real form can lie above another if it is made at high pressure or temperature. DFT can also misrank two forms, as r²SCAN puts rutile above anatase, and hcp Co above bcc.", "The gap in r²SCAN is typically 20 to 30% too narrow, by our tests."], "structure": {"origin_choice": 2, "cell": {"a": 10.432}, "sites": [["Ca", "16c", 0, 0, 0], ["Ta", "16d", 0.5, 0.5, 0.5], ["O", "8a", 0.125, 0.125, 0.125], ["O", "48f", 0.4326, 0.125, 0.125]], "relaxed_in": "r²SCAN", "starting_structure": "a measured one from the Crystallography Open Database"}, "values": {"mean_charges_e": {"Ca": 1.61, "Ta": 3.07, "O": -1.34}, "charges_of_unlike_sites_e": {"O1": -1.5, "O2": -1.31}, "mean_basin_volumes_Å3": {"Ca": 12.2, "Ta": 8.8, "O": 14.3}}, "ground_state": {"method": "r²SCAN", "program": "our DFT code", "energy_above_hull_meV_per_atom": 15, "magnetic_order": "none"}, "notes_on_the_results": {"notes": ["The remaining notes are on the crystal's structure and ground state.", "The crystal lies 15 meV per atom above another structure of this formula, one built by analogy with a form of Ca₂Nb₂O₇, in space group P2_1."]}, "run_times": {"this_property": ["Our DFT code, r²SCAN single point with Bader charges (22 atoms, 5×5×5 k-mesh): 12 s on 4 vCPUs (AMD EPYC)."]}}